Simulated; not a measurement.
{"formula": "Fe4Al3B2", "space_group": "P4/mmm", "property": "vacancy", "of": {"defect": "Al vacancy", "site": ["Al", "4o", 0.1588, 0.5, 0.5], "ends_as": "Fe on Al's site beside a vacancy of Fe", "charge": 0}, "method": {"name": "r²SCAN supercell, relaxed in a fixed cell", "program": "dft", "known_error": "In 25 pure metals the vacancy's energy was 0.3 eV from the measured one on average and up to 1.1 eV off; no alloy or metallic compound was checked, and of magnetic compounds only two oxides, whose O vacancies were 0.3 and 0.9 eV too high."}, "notes": ["Those differ slightly, which adds to the error of any difference between the runs, and can by itself fail a check.", "It is in an antiferromagnetic supercell of 72 atoms that repeats every 9.8 Å.", "In the compound the chemical potential of Al is at most its element's, and wherever it is lower, the vacancy costs less by as much.", "An element's sites are numbered in the order in which the structure lists them.", "The remaining notes are on the crystal's structure and ground state.", "r²SCAN puts the magnetic metals Cr, Fe and Co too low in energy beside many of their compounds, so one that has been made can seem unstable, most of all where that element is among its competing phases.", "r²SCAN can give a metal moments that are too large, or that the real one lacks, and can choose the wrong order."], "values": {"formation_energy_with_its_atom_put_in_its_element_eV": 2.06, "the_same_with_no_atom_moved_eV": 3.23, "element_as": "fcc Al (space group Fm-3m)", "change_of_net_moment_muB": 4.1}, "structure": {"cell": {"a": 8.059, "c": 2.789}, "sites": [["Fe", "4j", 0.3222, 0.3222, 0], ["Fe", "4l", 0.2608, 0, 0], ["Al", "1b", 0, 0, 0.5], ["Al", "1d", 0.5, 0.5, 0.5], ["Al", "4o", 0.1588, 0.5, 0.5], ["B", "4k", 0.1976, 0.1976, 0.5]], "relaxed_in": "r²SCAN", "starting_structure": "a guess, made by putting other elements into another crystal's structure, and relaxing or resizing it with learned potentials"}, "ground_state": {"method": "r²SCAN", "program": "dft", "energy_above_hull_meV_per_atom": 43, "magnetic_order": "antiferromagnetic"}, "notes_on_the_results": {"notes": ["Of the sites that DFT relaxed, the cheapest is Al3.", "Relaxing moves the nearest atoms: 8 Fe by between 2.29 Å inwards and 0.01 Å outwards; 2 B by 0.03 Å inwards on average; 4 Al by 0.05 Å inwards on average. One Fe atom moves into the empty site and leaves its own, so the defect is an antisite beside a vacancy of Fe. The distances that shorten by 0.4 Å or more, to under 3.6 Å, are 2 Fe–Fe from 2.83 to 2.37 Å, 1 Fe–Fe from 4.00 to 2.44 Å, 1 Al–Fe from 4.36 to 2.52 Å, 1 Fe–Fe from 4.25 to 2.71 Å, 1 Fe–Fe from 3.84 to 2.71 Å, 1 Fe–Fe from 5.08 to 2.81 Å and 2 more, which may include new bonds.", "A learned potential (PET-OMat) gave DFT its first guesses, and found no other low minimum by pushing the atoms around this vacancy. The potential also relaxed nearby atoms of other elements into the empty site. Only its lowest result was a further starting structure for DFT, with one Fe moved in from 2.4 Å away. That led to the lowest form. A form with the site still empty could persist behind a barrier, which wasn't calculated. Such a starting structure might lower another site too. Such a search can miss a still lower form. Also relaxed: Al1, 0.63 eV higher (its largest move is B's 0.08 Å); Al3 from its first guess, 0.82 eV higher (its largest move is Al's 0.22 Å); Al2, 1.71 eV higher (its largest move is Al's 0.09 Å). Part of that comparison is only on the relaxation's coarser k-points."]}, "run_times": {"this_property": ["The learned potential PET-OMat, relaxations of a supercell with a vacancy (71 atoms, 3 defect positions): 55 s on 16 vCPUs (AMD EPYC).", "r²SCAN relaxation in a fixed cell, 3 runs (71 atoms, 3×3×3 k-mesh, spin-polarised): from 76 s (6 steps) to 3.2 min (8 steps) on 16 vCPUs (AMD EPYC), summing to 7.6 min.", "r²SCAN single point, 5 runs (spin-polarised): from 13 s (36 atoms, 54 k-points) to 1.9 min (71 atoms, 3×3×3 k-mesh) on 16 vCPUs (AMD EPYC), summing to 4.9 min.", "r²SCAN relaxation in a fixed cell, 3 runs (3×3×3 k-mesh, spin-polarised): from 3.6 min (71 atoms, 5 steps) to 6.8 min (72 atoms, 4 steps) on 16 vCPUs (Intel Xeon), summing to 17 min.", "r²SCAN single point (71 atoms, 3×3×3 k-mesh, spin-polarised): 15 min on 16 vCPUs (Intel Xeon).", "r²SCAN single point (71 atoms, 192 k-points, spin-polarised): 6.7 min on 32 vCPUs (Intel Xeon).", "r²SCAN single point, 2 runs (71 atoms, spin-polarised): 3.5 min (3×3×3 k-mesh) and 18 min (192 k-points) on 16 vCPUs (Intel Xeon).", "Together these used 21 vCPU-hours.", "Its runs, timed or not, include those on the perfect crystal, but not any shared ones behind its element's energy.", "Besides those, the learned potential PET-OMat, relaxations with an atom of another element moved into the empty site: 8 min on 16 vCPUs (Intel Xeon), for 64 vacancies at once."]}}